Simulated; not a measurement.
{"formula": "Nb3Ru3Ir2", "space_group": "Pmmm", "property": "electric field gradients and quadrupole couplings", "method": {"name": "r²SCAN", "program": "dft", "known_error": "These runs use's own PAW data, which differ from the ground state's."}, "notes": ["The gradients are for atoms at rest. Vzz is the tensor's principal value of largest size. A coupling is the size of eQVzz/h, for the isotope's tabulated quadrupole moment Q (Stone, IAEA, INDC(NDS)-0833, 2021). A site's number counts its element's sites in the structure's order.", "Spin–orbit coupling is left out, which can move the gradients at and beside Ir. In our tests it moved some heavy elements' by next to nothing, and Bi's in Bi₂Se₃ by over half."], "caution": "Some of these results are doubtful; see the notes after them.", "structure": {"cell": {"a": 3.786, "b": 3.948, "c": 8.191}, "sites": [["Nb", "1a", 0, 0, 0], ["Nb", "2r", 0, 0.5, 0.2767], ["Ru", "1c", 0, 0, 0.5], ["Ru", "1f", 0.5, 0.5, 0], ["Ru", "1h", 0.5, 0.5, 0.5], ["Ir", "2s", 0.5, 0, 0.2558]], "relaxed_in": "r²SCAN", "starting_structure": "a calculated one from the Alexandria database"}, "values": {"sites": {"Nb1": {"Vzz_1e21_V_per_m2": 6.13, "asymmetry": 0.05, "isotope": "93Nb", "quadrupole_coupling_size_MHz": 47.4, "highest_NQR_line_MHz": 7.9}, "Nb2": {"Vzz_1e21_V_per_m2": 1.44, "asymmetry": 0.68, "isotope": "93Nb", "quadrupole_coupling_size_MHz": 11.2, "highest_NQR_line_MHz": 1.79}, "Ru1": {"Vzz_1e21_V_per_m2": 2.12, "asymmetry": 0.81, "isotope": "101Ru", "quadrupole_coupling_size_MHz": 23.6, "highest_NQR_line_MHz": 6.45}, "Ru2": {"Vzz_1e21_V_per_m2": 6.8, "asymmetry": 0.28, "isotope": "101Ru", "quadrupole_coupling_size_MHz": 75.7, "highest_NQR_line_MHz": 22.4}, "Ru3": {"Vzz_1e21_V_per_m2": -3.92, "asymmetry": 0.43, "isotope": "101Ru", "quadrupole_coupling_size_MHz": 43.6, "highest_NQR_line_MHz": 12.6}, "Ir": {"Vzz_1e21_V_per_m2": 3.59, "asymmetry": 0.71, "Vzz_axis": "along b", "isotope": "191Ir", "quadrupole_coupling_size_MHz": 70.9, "highest_NQR_line_MHz": 38.3}}}, "ground_state": {"method": "r²SCAN", "program": "dft", "energy_above_hull_meV_per_atom": 41, "magnetic_order": "none"}, "notes_on_the_results": {"notes": ["By Löwdin's projections in the DFT code, Ir's d orbitals hold 7.88 electrons, and dxy + dx²−y² − (dxz + dyz)/2 − dz² is −0.01, with z along the axis of Vzz. These counts move charge from anions to cations, so they compare only between sites with like neighbours, and to about 0.03 electron. A positive imbalance makes Vzz more positive, but uneven p orbitals, which aren't counted, often outweigh it.", "The gradient at Ir is less sure than the known error says.", "At Nb1, Nb2, Ru1, Ru2 and Ru3, a coarser mesh of k-points may change the gradient by up to a quarter, or by 0.04 × 10²¹ V/m² where it is small.", "Where the asymmetry is near 1, Vzz's sign and axis say little."]}, "run_times": {"this_property": ["r²SCAN single point with electric field gradients (8 atoms, 3,150 k-points): 3.2 min on 4 vCPUs (Intel Xeon).", "r²SCAN single point with electric field gradients on a coarser k-mesh as a check (8 atoms, 1,560 k-points): 1.9 min on 4 vCPUs (Intel Xeon).", "r²SCAN single point (8 atoms, 720 k-points): 60 s on 4 vCPUs (Intel Xeon).", "Together these used 24 vCPU-minutes."]}}